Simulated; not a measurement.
{"series": "Defects on P's site in BP, at a charge of +1, as scatterers of heat", "what_changes": "the guest", "about": "These values are gathered from the members' own records, and the series may have further members that aren't given here. A pair of members is compared in the methods that have both. The methods disagree on it if two put it in opposite orders, each by more than any stated margin, and it's otherwise too close to tell if one is within that margin. Signs are counted likewise. A percentage is null where the mean size is within the margin. Agreement between methods doesn't show that they're right.", "quantities": [{"quantity": "the thermal resistivity that 1e20 defects per cm³ add at 300 K, in m K/kW", "methods_and_checks": ["Each value is from VASP's force constants in that method, our T-matrix for one defect, and phono3py's Boltzmann equation, with our own sum over the three lowest branches. HSE06 and PBEsol take part of their force constants from r²SCAN, so the three aren't independent. Scattering by free carriers is left out, and for dopants that give them the measured added resistivity is typically four times r²SCAN's. For other impurities r²SCAN's is typically off by a factor of 1.6, either way. Both missed our pass mark of 1.5. Defects nearly always lower the conductivity, so the tally of signs says little here."], "members": [{"member": "a vacancy", "r²SCAN": 4.95, "HSE06": 4.9, "PBEsol": 5.17}, {"member": "O", "r²SCAN": 2.82, "HSE06": 2.73, "PBEsol": 3.06}, {"member": "F", "note": "In r²SCAN the guest has moved 0.5 Å off the site of the P that it replaces, so it isn't a plain substitution.", "r²SCAN": 5.82, "HSE06": 5.76, "PBEsol": 6.02}, {"member": "S", "r²SCAN": 0.121, "HSE06": 0.0979, "PBEsol": 0.0897}], "agreement": {"all methods": {"on_each_member's_sign": {"agree": 4, "disagree": 0}, "on_each_pair's_order": {"agree": 6, "disagree": 0}}, "HSE06 against r²SCAN": {"on_each_member's_sign": {"agree": 4, "disagree": 0}, "on_each_pair's_order": {"agree": 6, "disagree": 0}, "mean_difference": -0.0558, "mean_absolute_difference_as_percent_of_the_mean_size": 1.6, "mean_absolute_difference_in_changes_between_members_as_percent_of_their_mean_size": 1.1}, "PBEsol against r²SCAN": {"on_each_member's_sign": {"agree": 4, "disagree": 0}, "on_each_pair's_order": {"agree": 6, "disagree": 0}, "mean_difference": 0.157, "mean_absolute_difference_as_percent_of_the_mean_size": 5.0, "mean_absolute_difference_in_changes_between_members_as_percent_of_their_mean_size": 4.3}}}, {"quantity": "the fall in the conductivity, as a mean over directions, at 300 K with 1e20 defects per cm³, in per cent", "methods_and_checks": ["Each value is from VASP's force constants in that method, our T-matrix for one defect, and phono3py's Boltzmann equation, with our own sum over the three lowest branches. HSE06 and PBEsol take part of their force constants from r²SCAN, so the three aren't independent. Scattering by free carriers is left out, and for dopants that give them the measured added resistivity is typically four times r²SCAN's. For other impurities r²SCAN's is typically off by a factor of 1.6, either way. Both missed our pass mark of 1.5. Defects nearly always lower the conductivity, so the tally of signs says little here."], "members": [{"member": "a vacancy", "r²SCAN": 69.1, "HSE06": 71.5, "PBEsol": 71.1}, {"member": "O", "r²SCAN": 56.0, "HSE06": 58.3, "PBEsol": 59.3}, {"member": "F", "note": "In r²SCAN the guest has moved 0.5 Å off the site of the P that it replaces, so it isn't a plain substitution.", "r²SCAN": 72.4, "HSE06": 74.7, "PBEsol": 74.1}, {"member": "S", "r²SCAN": 5.2, "HSE06": 4.8, "PBEsol": 4.1}], "agreement": {"margin": 1.0, "all methods": {"on_each_member's_sign": {"agree": 4, "disagree": 0}, "on_each_pair's_order": {"agree": 6, "disagree": 0}}, "HSE06 against r²SCAN": {"on_each_member's_sign": {"agree": 4, "disagree": 0}, "on_each_pair's_order": {"agree": 6, "disagree": 0}, "mean_difference": 1.65, "mean_absolute_difference_as_percent_of_the_mean_size": 3.7, "mean_absolute_difference_in_changes_between_members_as_percent_of_their_mean_size": 3.9}, "PBEsol against r²SCAN": {"on_each_member's_sign": {"agree": 4, "disagree": 0}, "on_each_pair's_order": {"agree": 6, "disagree": 0}, "mean_difference": 1.47, "mean_absolute_difference_as_percent_of_the_mean_size": 4.0, "mean_absolute_difference_in_changes_between_members_as_percent_of_their_mean_size": 6.3}}}, {"quantity": "the guest's mean stiffness against being moved alone, as a change in per cent from that of the atom that it replaces", "methods_and_checks": ["Each value is from VASP's force constants in that method, our T-matrix for one defect, and phono3py's Boltzmann equation, with our own sum over the three lowest branches. HSE06 and PBEsol take part of their force constants from r²SCAN, so the three aren't independent. Scattering by free carriers is left out, and for dopants that give them the measured added resistivity is typically four times r²SCAN's. For other impurities r²SCAN's is typically off by a factor of 1.6, either way. Both missed our pass mark of 1.5."], "members": [{"member": "O", "r²SCAN": -51.0, "HSE06": -46.0, "PBEsol": -46.0}, {"member": "F", "note": "In r²SCAN the guest has moved 0.5 Å off the site of the P that it replaces, so it isn't a plain substitution.", "r²SCAN": -65.0, "HSE06": -65.0, "PBEsol": -67.0}, {"member": "S", "r²SCAN": -23.0, "HSE06": -20.0, "PBEsol": -20.0}], "agreement": {"margin": 2.0, "all methods": {"on_each_member's_sign": {"agree": 3, "disagree": 0}, "on_each_pair's_order": {"agree": 3, "disagree": 0}}, "HSE06 against r²SCAN": {"on_each_member's_sign": {"agree": 3, "disagree": 0}, "on_each_pair's_order": {"agree": 3, "disagree": 0}, "mean_difference": 2.67, "mean_absolute_difference_as_percent_of_the_mean_size": 5.8, "mean_absolute_difference_in_changes_between_members_as_percent_of_their_mean_size": 11.9}, "PBEsol against r²SCAN": {"on_each_member's_sign": {"agree": 3, "disagree": 0}, "on_each_pair's_order": {"agree": 3, "disagree": 0}, "mean_difference": 2.0, "mean_absolute_difference_as_percent_of_the_mean_size": 7.2, "mean_absolute_difference_in_changes_between_members_as_percent_of_their_mean_size": 16.7}}}]}